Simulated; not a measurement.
{"formula": "Ba3VO6", "space_group": "Cmc2_1", "property": "electronic permittivity and Born charges", "method": {"name": "HSE06 perturbation theory, with the ions held, on the structure from r²SCAN, in its magnetic order and averaged over that order's domains", "program": "dft", "known_error": "In our tests of HSE06 on 15 magnetic insulators, beside four in which it gave no value or didn't finish, the electronic permittivity was typically 6% from the measured one, and no crystal's mean error was much over 10%, except in two compounds of Eu, whose values were 20 and 51% too high."}, "notes": ["The structure's stability wasn't tested in HSE06.", "The remaining notes are on the crystal's structure and ground state.", "Where the moments lie on non-metals, the gap in r²SCAN can be far narrower than a hybrid functional's.", "r²SCAN can choose the wrong magnetic order, or give one to a crystal that really has none."], "caution": "Some of these results are doubtful; see the notes after them.", "structure": {"cell": {"a": 10.477, "b": 13.16, "c": 5.738}, "sites": [["Ba", "4a", 0, 0.107, 0], ["Ba", "8b", 0.1944, 0.3898, 0.0291], ["V", "4a", 0, 0.3044, 0.5707], ["O", "4a", 0, 0.295, 0.2711], ["O", "4a", 0, 0.4274, 0.6685], ["O", "8b", 0.1314, 0.2468, 0.6913], ["O", "8b", 0.1617, 0.0075, 0.267]], "relaxed_in": "r²SCAN", "starting_structure": "a calculated one from the Alexandria database"}, "values": {"electronic_permittivity": null, "refractive_index": null, "principal_refractive_indices": null, "birefringence": null, "reflectance_below_the_gap": null, "electronic_polarisability_Å3_per_formula_unit": null, "electronic_permittivity_tensor": null, "born_charges_e": null}, "ground_state": {"method": "r²SCAN", "program": "dft", "energy_above_hull_meV_per_atom": 99, "magnetic_order": "ferromagnetic", "kind_of_order_is_decided_in_this_method": false}, "notes_on_the_results": {"notes": ["The numbers that follow are only as calculated, and are too unsure to count as results. The response to a field didn't converge with the k-points of our usual mesh, and a run on a finer one gave no result.", "Electronic permittivity ε∞, with the ions held: 3.12 along a, 3.07 along b and 11.01 along c, with a mean of 5.73. Well below the gap and above the vibrations, the mean gives a refractive index of 2.394, and the birefringence is 1.567.", "Born charges in e, as means over directions, with their range over an element's sites: Ba +2.59 to +2.71, V +3.41, O −2.05 to −1.80.", "Where the gap without exact exchange is narrow or closed, as it is here, HSE06's electronic permittivity can be far off.", "The remaining notes are on the crystal's structure and ground state.", "The magnetic order is undecided, since the lowest states are too close to rank with confidence.", "A distortion to a lower symmetry strains the crystal by up to 0.4% and shifts atoms by up to 0.10 Å, which is averaged out in the structure that is given."]}, "run_times": {"this_property": ["HSE06 single point (20 atoms, 24 k-points, spin-polarised): 82 s on 16 vCPUs (AMD EPYC).", "HSE06 DFPT permittivity and Born charges with their ground state (20 atoms, 24 k-points, spin-polarised): 61 min on 32 vCPUs (AMD EPYC).", "PBEsol+U single point (40 atoms, 12 k-points, spin-polarised): 17 s on 16 vCPUs (AMD EPYC).", "PBEsol+U single point, 3 runs (spin-polarised): from 42 s (40 atoms, 64 k-points) to 2.1 min (40 atoms, 150 k-points) on 16 vCPUs (AMD EPYC), summing to 4.0 min.", "PBEsol+U single point with band energies, 2 runs (20 atoms, 240 k-points, spin-polarised): 74 s (bands at 38 k-points) and 2.4 min (bands at 192 k-points) on 16 vCPUs (AMD EPYC).", "HSE06 DFPT permittivity and Born charges with their ground state, unfinished (20 atoms, 90 k-points, spin-polarised): 20 h on 32 vCPUs (Intel Xeon).", "Together these used 675 vCPU-hours."]}}